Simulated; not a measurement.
{"title": "Co-reactant's ligand exchange, on amorphous SiO₂ with 4.1 OH per nm²: first ZrCp(NMe₂)₃ binds at O–H and loses NMe₂ as HNMe₂; then the grafted group loses NMe₂ as HNMe₂ to another O–H; and in this step H₂O replaces the grafted group's NMe₂ with OH, releasing HNMe₂", "sort": "co-reactant's ligand exchange", "process": "Steps of this sort occur in a co-reactant's half-cycle of atomic layer deposition. These molecules and this surface are one of many combinations that were calculated for comparison, and need not be a working process.", "equation": "(O)₂Zr(C₅H₅)(NMe₂)* + H₂O → (O)₂Zr(C₅H₅)(OH)* + HNMe₂", "notation": "A star marks what is bound to the surface. The atoms before a grafted atom count the surface's hydrogens that its ligands have taken, and it may be bonded to more. Cp is cyclopentadienyl and NMe₂ is dimethylamido.", "surface": "amorphous SiO₂ with 4.1 OH per nm², carrying the product of O–H* + ZrCp(NMe₂)₃ → O–Zr(C₅H₅)(NMe₂)₂* + HNMe₂, and then of O–H* + O–Zr(C₅H₅)(NMe₂)₂* → (O)₂Zr(C₅H₅)(NMe₂)* + HNMe₂. As first prepared, its Zr atom was bonded to two O of the face's own", "molecules": ["ZrCp(NMe₂)₃, (cyclopentadienyl)tris(dimethylamido)zirconium", "H₂O, water", "HNMe₂, dimethylamine"], "series": [{"series": "on several surfaces: first ZrCp(NMe₂)₃ binds at X–H and loses NMe₂ as HNMe₂; then the grafted group loses NMe₂ as HNMe₂ to another X–H; and in this step H₂O replaces the grafted group's NMe₂ with OH, releasing HNMe₂", "what_changes": "the surface", "here": "amorphous SiO₂ with 4.1 OH per nm²"}, {"series": "on amorphous SiO₂ with 4.1 OH per nm²: first a precursor of Zr binds at O–H and loses NMe₂ as HNMe₂; then the grafted group loses NMe₂ as HNMe₂ to another O–H; and in this step H₂O replaces the grafted group's NMe₂ with OH, releasing HNMe₂", "what_changes": "the rest of the precursor", "here": "ZrCp(NMe₂)₃"}], "method": {"slab": "The slab was cut from a glass that the learned potential PET-MAD-S 1.6 quenched from the melt, and that r²SCAN+rVV10 relaxed to zero stress. Its lower part is held, and the cut bonds there are capped with H or OH. That potential chose which silanols to condense, and annealed the top, and r²SCAN+rVV10 then chose among several forms. This is one patch of 1.5 nm² of one glass, whose sites differ from each other and from other patches'. It has strained small rings, and hollows about 5 Å deep. The first exchange was kept to silanols with another Si's within 3.2 Å, so that a second is in reach. For this record DFT relaxed all but the 34 held atoms of the slab's 119 (ZrSi₂₉C₇H₂₁NO₆₀), in a periodic cell of 12.05 by 12.04 Å at 91° (1.45 nm²) that is 27.5 Å high. Any DFT that went into making the slab beforehand, as for its lattice constants, was done in our DFT code, another plane-wave PAW code.", "dft": "Plane-wave PAW DFT in VASP 6.6.1, with a cutoff of 500 eV, the Γ point alone, Gaussian smearing of 0.01 eV and a dipole correction. Each gas is one molecule in a box, at the same cutoff. The PAW datasets are VASP's C_GW_new, H_GW, N_GW_new, O_GW_new, Si and Zr_sv_GW, whose projectors are applied in real space on slabs. Structures were converged on r²SCAN+rVV10's own forces, to 0.03 eV/Å unless a doubt says otherwise, by our optimiser, in which a learned potential only chooses the next point. Each energy is then a single point from a fresh start, with its total moment held at a whole number. Where a closed shell on a slab had orbitals that polarise easily, or a narrow gap, a start with opposed moments was tried too, and a triplet if that won, if the gap was narrow or, in r²SCAN+rVV10, if one atom had filled and empty levels close together. A molecule with a small gap was tried at other total moments. Other methods began from r²SCAN+rVV10's moments, and on a slab kept an open shell's total. The lowest state is given, and that search can miss a lower one. The values in HSE06-D3(BJ), rev-vdW-DF2 and RPBE are such single points on r²SCAN+rVV10's structures, and not those methods' own minima or saddles. RPBE has no dispersion term, so can put a state that dispersion binds, as it does a large adsorbed molecule, far too high. Short launches in RPBE start each run, seed its spins, and print the charges of r²SCAN+rVV10's orbitals, which they then hold still. Their energies and forces, of which VASP can warn, aren't used.", "search": "Paths were searched with the potential PET-MAD (PET-MAD-S 1.6, learned from r²SCAN without spin), with D3(BJ) added. From 2 choices of reacting atoms it relaxed 209 poses with the bonds half made, tried to climb from 24 of them to saddles, and drove the bonds from 20 other starts, and found 36 paths, repeats included. The choices were of these sorts: at the grafted Zr, with the molecule's hydrogen going straight to the NMe₂; at the grafted Zr, with the molecule's proton passed on by an OH bonded to one Si. A second learned potential made 143 further searches for saddles and relaxed 200 poses of the adsorbed gas. The path that is given began as the second potential's proposal. 6 of the lowest paths were then tried in DFT. The record gives one that runs downhill from the gas if there is one, and otherwise the lowest, preferring those without side reactions. Each saddle has a negative curvature in DFT, and was followed down on both sides. A lower path, or another reaction altogether, may exist. Any barrier between the gas and the path's start wasn't searched for in DFT.", "clusters": "A value “on a cluster” is the slab's in HSE06-D3(BJ), plus the named method's less HSE06-D3(BJ)'s on C7H15NO3Zr, which is cut from each structure around the reacting atoms, with H on its 2 cut bonds. A gas is its own cluster. Those runs are PySCF's, all-electron and scalar-relativistic (X2C), with density fitting and no counterpoise correction. The functionals are in x2c-TZVPPall with added diffuse functions, and the VV10 and rVV10 terms are evaluated on densities that were converged without them. Whatever the cluster leaves out, such as most of a molecule's binding by dispersion, stays the hybrid's. As a test of the cut, the change from r²SCAN+rVV10 to HSE06-D3(BJ) in the barrier differs by 0.09 eV between cluster and slab, or 15% of that value. In six other cases, ωB97M-V's values on a cluster lay a mean 0.07 eV (6%) from its values on the whole slab in our DFT code, mostly binding more, and 0.19 eV (25%) for one adsorption.", "zero_point_terms": "They are harmonic, from the vibrations of 13 atoms at and around the reacting bonds, with all the others held. Each is for r²SCAN+rVV10's own states, and needn't suit a method whose value is between others. DFT's are from central differences of 0.03 Å, which soften the turning of an X–H, so that a free H₂'s or HF's reads up to about 200i cm⁻¹. "}, "known_errors": ["This sort of step missed our check against measurements. Against 4 measured apparent activation energies, of silanes with silica's OH and of water with Al–CH₃, with zero-point terms added, r²SCAN+rVV10 was off by 0.27 eV on average (31% of their mean size), and too low in 2. On the same structures the error was 0.26 eV (30%) in HSE06-D3(BJ), 0.28 eV (33%) in rev-vdW-DF2, 0.48 eV (56%) in RPBE. Of 5 differences over 0.3 eV between those cases, r²SCAN+rVV10 had the right sign in 3, and was off by 0.45 eV (55%) on average. One reference was measured in supercritical CO₂, and one is our slope through two measured rates. No barrier of a metal precursor, or on a nitride, was checked. As a rough test of energies, one molecule's ligand exchanges in r²SCAN+rVV10 released this share of a whole cycle's measured heat, which includes the film's condensation: 72% for Al₂O₃. These checks, and any counts of repeated searches, are from calculations in our DFT code, another code. On our DFT code's structures for 81 cases, VASP's barriers and energies differed from that code's by a mean 0.016 eV in r²SCAN+rVV10 (1.4% of their mean size), by 0.009 eV or less in HSE06-D3(BJ) and RPBE (under 1%), and by 0.031 eV in rev-vdW-DF2 (3%). In the 38 quickest of 64 cases that were repeated whole, r²SCAN+rVV10's values differed by a median 0.013 eV (1%). But three of those searches ended with another path or site, and had values up to fourfold, or 1.5 eV, apart.", "In 97 random steps of this kind, searched with one potential, a second search with twice the tries found a path more than 0.1 eV lower, or one with no barrier, in 16, where barriers averaged 0.9 eV. Three slower ones hadn't ended, and neither search can find a mechanism that wasn't among its routes.", "In our DFT code, a finer k-mesh moved barriers and reaction energies by under 0.01 eV on average (under 1%), and by 0.17 eV at most.", "Energies are electronic ones, extrapolated to no smearing, with no zero-point, thermal or entropy terms and no spin–orbit coupling. They hold for this slab and coverage, and the slab's size wasn't varied for this case."], "doubts": ["Some of these results are doubtful; see the notes after them."], "reacting_bonds": {"site_and_mechanism": "at the grafted Zr, with the molecule's hydrogen going straight to the NMe₂", "bonds_to_form": ["H121–N112", "Zr100–O120"], "bonds_to_break": ["O120–H121"], "bonds_free_to_break_or_stay": ["Zr100–N112"]}, "outcome": "One saddle was found on the path. The path's largest rise is from the path's end to the products apart.", "values": [{"quantity": "barrier", "definition": "The energy of the saddle less that of the adsorbed complex. The path itself starts 0.53 eV above the latter, and no barrier between those two was calculated.", "eV": {"r²SCAN+rVV10": 0.57, "HSE06-D3(BJ)": 0.64, "rev-vdW-DF2": 0.62, "RPBE": 0.74, "ωB97M-V on a cluster": 0.6}, "agreement": "The slab's 3 methods with dispersion span 0.07 eV, or 12% of r²SCAN+rVV10's value.", "zero_point_term_to_add_eV": {"r²SCAN+rVV10": -0.05}}, {"quantity": "saddle's energy from the gas", "definition": "The energy of the saddle less that of the reactants apart. It's negative where the saddle lies below the gas's level.", "eV": {"r²SCAN+rVV10": -0.12, "HSE06-D3(BJ)": -0.01, "rev-vdW-DF2": -0.05, "RPBE": 0.4, "ωB97M-V on a cluster": -0.04}, "agreement": "The slab's 3 methods with dispersion agree on the sign, and span 0.11 eV, or 92% of r²SCAN+rVV10's value. RPBE, without dispersion, has the opposite sign to r²SCAN+rVV10.", "zero_point_term_to_add_eV": {"r²SCAN+rVV10": 0.02}}, {"quantity": "reverse barrier", "definition": "The energy of the saddle less that of the path's end.", "eV": {"r²SCAN+rVV10": 0.94, "HSE06-D3(BJ)": 0.95, "rev-vdW-DF2": 0.88, "RPBE": 0.95, "ωB97M-V on a cluster": 1.08}, "agreement": "The slab's 3 methods with dispersion span 0.07 eV, or 7% of r²SCAN+rVV10's value.", "zero_point_term_to_add_eV": {"r²SCAN+rVV10": -0.15}}, {"quantity": "largest rise", "definition": "Each method's own largest rise from one state to a later one, between the reactants and the products, among the states that it calculated. In r²SCAN+rVV10 it's from the path's end to the products apart.", "eV": {"r²SCAN+rVV10": 0.74, "HSE06-D3(BJ)": 0.64, "rev-vdW-DF2": 0.65, "RPBE": 0.74, "ωB97M-V on a cluster": 0.74}, "agreement": "The slab's 3 methods with dispersion span 0.10 eV, or 14% of r²SCAN+rVV10's value.", "zero_point_term_to_add_eV": {"r²SCAN+rVV10": -0.11}}, {"quantity": "adsorption energy", "definition": "The energy of the adsorbed complex less that of the reactants apart. It's negative where the gas binds, before it reacts. Only places near the reacting sites were searched.", "eV": {"r²SCAN+rVV10": -0.69, "HSE06-D3(BJ)": -0.65, "rev-vdW-DF2": -0.67, "RPBE": -0.34, "ωB97M-V on a cluster": -0.64}, "agreement": "The slab's 3 methods with dispersion agree on the sign, and span 0.04 eV, or 6% of r²SCAN+rVV10's value. RPBE, without dispersion, has the same sign as r²SCAN+rVV10.", "zero_point_term_to_add_eV": {"r²SCAN+rVV10": 0.06}}, {"quantity": "reaction energy", "definition": "The energy of the products apart less that of the reactants apart. It's negative where the step releases energy. The surface after was relaxed from this path's end, and may not be in its lowest form.", "eV": {"r²SCAN+rVV10": -0.31, "HSE06-D3(BJ)": -0.33, "rev-vdW-DF2": -0.28, "RPBE": -0.66, "ωB97M-V on a cluster": -0.37}, "agreement": "The slab's 3 methods with dispersion agree on the sign, and span 0.05 eV, or 16% of r²SCAN+rVV10's value. RPBE, without dispersion, has the same sign as r²SCAN+rVV10.", "zero_point_term_to_add_eV": {"r²SCAN+rVV10": 0.06}}, {"quantity": "reaction energy to the lowest product found", "definition": "The same equation's energy, to the lowest product of a separate search over sites and conformers, which a learned potential proposed and DFT relaxed. No path to that product was calculated. This case's series take this value. Its route or site, before it relaxed: at the grafted Zr, with the molecule's hydrogen going straight to the NMe₂. In it Zr100 is bonded to O120, O99, O92, C103, C104, C102, C105 and C101; O120 is bonded to H122 and Zr100. It's the lower of the two in r²SCAN+rVV10, but in RPBE the product of the plain reaction energy lies lower.", "eV": {"r²SCAN+rVV10": -0.39, "HSE06-D3(BJ)": -0.3, "rev-vdW-DF2": -0.28, "RPBE": -0.63}, "agreement": "The slab's 3 methods with dispersion agree on the sign, and span 0.11 eV, or 28% of r²SCAN+rVV10's value. RPBE, without dispersion, has the same sign as r²SCAN+rVV10."}, {"quantity": "reaction energy before anything leaves", "definition": "The energy of the path's end less that of the reactants apart.", "eV": {"r²SCAN+rVV10": -1.05, "HSE06-D3(BJ)": -0.95, "rev-vdW-DF2": -0.93, "RPBE": -0.55, "ωB97M-V on a cluster": -1.11}, "agreement": "The slab's 3 methods with dispersion agree on the sign, and span 0.12 eV, or 11% of r²SCAN+rVV10's value. RPBE, without dispersion, has the same sign as r²SCAN+rVV10.", "zero_point_term_to_add_eV": {"r²SCAN+rVV10": 0.17}}, {"quantity": "desorption energy of what leaves", "definition": "The energy of the products apart less that of the path's end. It includes the surface's relaxation afterwards, and no barrier to it was searched for.", "eV": {"r²SCAN+rVV10": 0.74, "HSE06-D3(BJ)": 0.63, "rev-vdW-DF2": 0.65, "RPBE": -0.11, "ωB97M-V on a cluster": 0.74}, "agreement": "The slab's 3 methods with dispersion agree on the sign, and span 0.11 eV, or 15% of r²SCAN+rVV10's value. RPBE, without dispersion, has the opposite sign to r²SCAN+rVV10.", "zero_point_term_to_add_eV": {"r²SCAN+rVV10": -0.11}}], "rate_constants": {"about": "log₁₀ of rates in s⁻¹ over one saddle at one site, by harmonic transition-state theory. Each takes its method's energies, and r²SCAN+rVV10's quantum vibrations of the atoms that the zero-point terms cover, with those under 50 cm⁻¹ raised to that. The spread is that of the methods with dispersion. It isn't the whole error, since tunnelling, other paths, anharmonic motion and the other atoms' entropy are left out. None is given where a barrier is too low for the theory, or from a molecule that the method binds by under 3kT. They haven't been checked against measurements, and aren't rates of growth or etching.", "tables": [{"of": "From the gas over the saddle. It's for a free site and an ideal gas at 1 Torr, and holds while adsorbed molecules mostly desorb again. None is given where they would mostly fill the site.", "rates": [{"celsius": 100, "log10_per_second": {"r²SCAN+rVV10": 3.5, "HSE06-D3(BJ)": 2.0, "rev-vdW-DF2": 2.6, "RPBE": -3.4, "ωB97M-V on a cluster": 2.4}, "spread_in_decades": 1.5}, {"celsius": 200, "log10_per_second": {"r²SCAN+rVV10": 3.2, "HSE06-D3(BJ)": 2.0, "rev-vdW-DF2": 2.4, "RPBE": -2.3, "ωB97M-V on a cluster": 2.3}, "spread_in_decades": 1.2}, {"celsius": 300, "log10_per_second": {"r²SCAN+rVV10": 2.9, "HSE06-D3(BJ)": 2.0, "rev-vdW-DF2": 2.3, "RPBE": -1.6, "ωB97M-V on a cluster": 2.2}, "spread_in_decades": 0.9}, {"celsius": 400, "log10_per_second": {"r²SCAN+rVV10": 2.8, "HSE06-D3(BJ)": 2.0, "rev-vdW-DF2": 2.3, "RPBE": -1.0, "ωB97M-V on a cluster": 2.2}, "spread_in_decades": 0.8}]}, {"of": "From the adsorbed complex over the saddle. The molecule can desorb instead, so this doesn't rank gases by how readily they react. Another stretch of the step rises by more than this barrier, so the whole step can be slower.", "rates": [{"celsius": 100, "log10_per_second": {"r²SCAN+rVV10": 4.1, "HSE06-D3(BJ)": 3.2, "rev-vdW-DF2": 3.5, "RPBE": 1.9, "ωB97M-V on a cluster": 3.7}, "spread_in_decades": 0.9}, {"celsius": 200, "log10_per_second": {"r²SCAN+rVV10": 5.5, "HSE06-D3(BJ)": 4.8, "rev-vdW-DF2": 5.0, "RPBE": 3.8, "ωB97M-V on a cluster": 5.2}, "spread_in_decades": 0.7}, {"celsius": 300, "log10_per_second": {"r²SCAN+rVV10": 6.4, "HSE06-D3(BJ)": 5.8, "rev-vdW-DF2": 6.0, "RPBE": 5.0, "ωB97M-V on a cluster": 6.1}, "spread_in_decades": 0.6}, {"celsius": 400, "log10_per_second": {"r²SCAN+rVV10": 7.0, "HSE06-D3(BJ)": 6.5, "rev-vdW-DF2": 6.7, "RPBE": 5.8, "ωB97M-V on a cluster": 6.8}, "spread_in_decades": 0.5}]}, {"of": "Backwards from the path's end over the saddle. The molecule can desorb instead, so this doesn't rank gases by how readily they react.", "rates": [{"celsius": 100, "log10_per_second": {"r²SCAN+rVV10": 2.0, "HSE06-D3(BJ)": 1.9, "rev-vdW-DF2": 2.7, "RPBE": null, "ωB97M-V on a cluster": 0.1}, "spread_in_decades": 2.6}, {"celsius": 200, "log10_per_second": {"r²SCAN+rVV10": 4.3, "HSE06-D3(BJ)": 4.2, "rev-vdW-DF2": 4.9, "RPBE": null, "ωB97M-V on a cluster": 2.8}, "spread_in_decades": 2.1}, {"celsius": 300, "log10_per_second": {"r²SCAN+rVV10": 5.8, "HSE06-D3(BJ)": 5.7, "rev-vdW-DF2": 6.3, "RPBE": null, "ωB97M-V on a cluster": 4.6}, "spread_in_decades": 1.7}, {"celsius": 400, "log10_per_second": {"r²SCAN+rVV10": 6.8, "HSE06-D3(BJ)": 6.8, "rev-vdW-DF2": 7.2, "RPBE": null, "ωB97M-V on a cluster": 5.8}, "spread_in_decades": 1.4}]}]}, "notes": ["The search met a form of the surface 0.07 eV below the one that it began from, and energies count from the lower. A state that doesn't share that form may be too high by about as much.", "HSE06-D3(BJ)'s exact exchange is on VASP's coarser grid (PRECFOCK = Fast). "], "states": {"about": "All of these are r²SCAN+rVV10's, unless a key names another method. An atom's number is its place in the cell, and a bonded neighbour is any atom within about 1.3 times the sum of the covalent radii, which at a saddle can be a mere contact. Energies count from the surface before the step, with any arriving gas far away. An imaginary wavenumber is from DFT's curvature along a direction that the optimiser's model gave, so its size is roughly a lower limit. Stiff vibrations are the harmonic ones above 1300 cm⁻¹, of the atoms around the reacting bonds alone. A slab's gap and edges are those of the whole thin slab at its k-points, surface states and underside included, so they aren't the material's own. Where a molecule has no bound empty level, its LUMO is a state of its box. The dipole is the whole cell's, and is positive where its positive end is on top. Bader's charges are from VASP's smooth valence density, in basins that critic2 found, and in tests lay up to 0.23 e from those of our DFT code (about 6% of Si's, and 10% of H's). Bader's charges are left out where their basins were doubtful, and on a slab with covalent bonds between like atoms, where their signs can mislead. Hirshfeld's are on another scale, and are usually several times smaller. ", "in_order": [{"state": "the surface before the step", "is": "a minimum", "lengths_Å": {"Zr100–N112": 2.01}, "bonded_neighbours_Å": {"Zr100": "N112 2.01, O99 2.03, O92 2.04, C101 2.51, C103 2.52, C104 2.52, C105 2.53, C102 2.53, C113 2.73", "N112": "C111 1.44, C113 1.46, Zr100 2.01"}, "hirshfeld_charges_e": {"N112": -0.25}, "gap_eV": {"r²SCAN+rVV10": 4.03, "HSE06-D3(BJ)": 4.83}, "band_edges_from_the_vacuum_eV": {"r²SCAN+rVV10": {"highest_filled": -5.46, "lowest_empty": -1.43}, "HSE06-D3(BJ)": {"highest_filled": -6.07, "lowest_empty": -1.24}}, "dipole_e_Å": -0.04}, {"state": "the arriving gas", "is": "a molecule of H₂O", "lengths_Å": {"O120–H121": 0.96}, "stiff_vibrations_per_cm": [1629, 3778, 3882], "bonded_neighbours_Å": {"O120": "H121 0.96, H122 0.96", "H121": "O120 0.96"}, "bader_charges_e": {"O120": -1.25, "H121": 0.62}, "hirshfeld_charges_e": {"O120": -0.31, "H121": 0.15}, "homo_lumo_gap_eV": {"r²SCAN+rVV10": 7.19, "HSE06-D3(BJ)": 7.95}}, {"state": "the adsorbed complex", "is": "a minimum off the path, the lowest that was found with the gas whole, which may lie at another site", "energy_eV": -0.69, "lengths_Å": {"O120–H121": 0.96, "O120–H96": 1.87, "H122–O89": 2.28}, "bonded_neighbours_Å": {"O89": "Si62 1.64, Si75 1.66", "H96": "O95 0.98", "O120": "H121 0.96, H122 0.97", "H121": "O120 0.96", "H122": "O120 0.97"}, "hirshfeld_charges_e": {"O89": -0.3, "H96": 0.14, "O120": -0.24, "H121": 0.17, "H122": 0.15}, "gap_eV": {"r²SCAN+rVV10": 3.96, "HSE06-D3(BJ)": 4.79}, "dipole_e_Å": -0.07}, {"state": "the path's start", "is": "a minimum", "energy_eV": -0.16, "lengths_Å": {"H121–N112": 1.91, "Zr100–O120": 2.47, "O120–H121": 0.99, "Zr100–N112": 2.1}}, {"state": "the saddle", "is": "a saddle", "energy_eV": -0.12, "lengths_Å": {"H121–N112": 1.43, "Zr100–O120": 2.32, "O120–H121": 1.11, "Zr100–N112": 2.2}, "angles_deg": {"O120–H121–N112": 142, "Zr100–N112–H121": 77, "H121–O120–Zr100": 77, "N112–Zr100–O120": 64}, "imaginary_wavenumber_per_cm": 470, "bonded_neighbours_Å": {"Zr100": "O99 2.04, O92 2.05, O120 2.32, N112 2.20, H121 2.33, C101 2.51, C102 2.52, C105 2.52, C103 2.53, C104 2.54, C113 2.89", "N112": "C111 1.45, C113 1.46, Zr100 2.20", "O120": "H122 0.96, H121 1.11, Zr100 2.32", "H121": "O120 1.11, Zr100 2.33"}, "hirshfeld_charges_e": {"N112": -0.21, "O120": -0.3, "H121": 0.08}, "gap_eV": {"r²SCAN+rVV10": 3.66, "HSE06-D3(BJ)": 4.71}, "dipole_e_Å": -0.1}, {"state": "the path's end", "is": "a minimum", "energy_eV": -1.05, "lengths_Å": {"H121–N112": 1.02, "Zr100–O120": 2.01, "O120–H121": 2.21, "Zr100–N112": 2.47}, "bonded_neighbours_Å": {"Zr100": "O120 2.01, O99 2.06, O92 2.06, N112 2.47, C103 2.53, C102 2.53, C101 2.55, C104 2.56, C105 2.58", "O120": "H122 0.96, Zr100 2.01", "H121": "N112 1.02"}, "hirshfeld_charges_e": {"N112": -0.13, "O120": -0.41, "H121": 0.11}, "gap_eV": {"r²SCAN+rVV10": 4.41, "HSE06-D3(BJ)": 5.31}, "dipole_e_Å": 0.16}, {"state": "the surface after the step", "is": "a minimum", "lengths_Å": {"Zr100–O120": 1.93}, "stiff_vibrations_per_cm": [3908], "bonded_neighbours_Å": {"Zr100": "O120 1.93, O99 2.01, O92 2.02, C103 2.52, C104 2.52, C102 2.52, C105 2.54, C101 2.54", "O120": "H122 0.96, Zr100 1.93"}, "hirshfeld_charges_e": {"O120": -0.4}, "gap_eV": {"r²SCAN+rVV10": 4.97, "HSE06-D3(BJ)": 5.72}, "band_edges_from_the_vacuum_eV": {"r²SCAN+rVV10": {"highest_filled": -6.37, "lowest_empty": -1.4}, "HSE06-D3(BJ)": {"highest_filled": -6.87, "lowest_empty": -1.15}}, "dipole_e_Å": 0.0}, {"state": "the leaving gas", "is": "a molecule of C₂H₇N", "lengths_Å": {"H121–N112": 1.01}, "bonded_neighbours_Å": {"N112": "H121 1.01, C111 1.45, C113 1.45", "H121": "N112 1.01"}, "bader_charges_e": {"N112": -1.14, "H121": 0.39}, "hirshfeld_charges_e": {"N112": -0.17, "H121": 0.1}, "homo_lumo_gap_eV": {"r²SCAN+rVV10": 5.13, "HSE06-D3(BJ)": 5.61}}]}, "structures": {"about": "Positions in Å of the reacting groups and the atoms that hold them, with the vacuum along +z. The slab is periodic in its plane, so two bonded atoms may be printed a cell apart. The minima and saddles are r²SCAN+rVV10's.", "the path's start": "Zr100 12.18 3.09 16.64; C111 11.84 5.27 19.04; N112 11.41 4.09 18.32; C113 10.00 4.17 17.96; H114 11.25 5.42 19.95; H115 11.74 6.18 18.43; H116 12.89 5.17 19.33; H117 9.34 4.01 18.83; H118 9.74 5.13 17.49; H119 9.71 3.38 17.24; O120 11.69 1.47 18.45; H121 11.41 2.28 18.94; H122 10.90 0.99 18.17", "the saddle": "Zr100 12.15 3.06 16.65; C111 11.93 5.36 19.02; N112 11.38 4.18 18.38; C113 9.98 4.39 18.01; H114 11.33 5.66 19.89; H115 11.97 6.22 18.34; H116 12.95 5.15 19.38; H117 9.32 4.43 18.89; H118 9.84 5.31 17.43; H119 9.60 3.56 17.39; O120 11.58 1.79 18.51; H121 11.39 2.83 18.84; H122 10.77 1.29 18.38", "the path's end": "Zr100 12.02 3.10 16.75; C111 12.66 5.99 18.60; N112 11.73 4.87 18.46; C113 10.34 5.36 18.40; H114 12.35 6.66 19.42; H115 12.68 6.57 17.68; H116 13.67 5.63 18.81; H117 10.09 5.93 19.30; H118 10.23 6.02 17.54; H119 9.66 4.52 18.30; O120 10.97 2.44 18.33; H121 11.79 4.26 19.27; H122 10.56 1.58 18.19"}, "notes_on_the_results": {"doubts": ["The path's start lies 0.53 eV above the adsorbed complex. No path up to it was converged, so a higher saddle may lie there. Or a much easier way may start from that complex."]}, "run_times": ["search for the lowest product with the learned potential PET-MAD and D3(BJ), 3 runs (122 to 139 atoms): 753 to 1,274 s each on 16 vCPUs (AMD EPYC).", "first guesses at the step's saddles with the learned potential PET-MAD and D3(BJ), 3 runs (122 to 139 atoms): 815 to 1,211 s each on 16 vCPUs (AMD EPYC).", "relaxations with a learned potential, and not DFT, 4 runs (112 to 129 atoms): 14 to 78 s each on one shared H100.", "checks of the proposed structures with the learned potential PET-MAD and D3(BJ), 4 runs (122 to 139 atoms): 85 to 604 s each on 8 vCPUs (AMD EPYC).", "search for the step's paths with the learned potential PET-MAD and D3(BJ) (122 atoms): 4,853 s on 16 vCPUs (Intel Xeon).", "searches for saddles and their ends with a learned potential, and not DFT, 3 runs (122 atoms): 20 to 283 s each on one shared H100.", "single points of a molecule or a capped cluster in HSE06-D3(BJ), ωB97M-V, r²SCAN+rVV10, in a triple-zeta basis, in PySCF, 4 runs (24 to 27 atoms): 212 to 295 s each on 16 vCPUs (AMD EPYC, Intel Xeon).", "single points of a molecule or a capped cluster in HSE06-D3(BJ), ωB97M-V, r²SCAN+rVV10, in a triple-zeta basis, in PySCF, 3 runs (3 to 17 atoms): 15 to 158 s each on 8 vCPUs (AMD EPYC, Intel Xeon)."]}